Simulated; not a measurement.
{"formula": "La3YO6", "space_group": "R-3", "property": "surface energy and band edges", "of": {"face": "(2 1 -3 4)", "termination": "LaO, with LaO at 0.13 Å and La2Y2O8 at 0.55 Å beneath it as cut"}, "method": {"name": "r²SCAN on a slab, with HSE06 for the band edges that are marked so", "program": "dft", "known_error": "In our tests on ten faces, ionisation energies were on average 0.4 eV off in HSE06 and 0.8 in r²SCAN, and up to 1.1 and 1.7 too low (MgO), and seven faces' affinities 0.3 and 0.4 eV off on average, and up to 0.9 and 1.2; the surface energy is untested."}, "notes": ["The band edges are the crystal's own, and leave out the face's states in the gap.", "The cut breaks 10.1 La–O (2.37 to 2.52 Å) and 2.5 Y–O (2.27 to 2.30 Å) bonds per nm², for the two new faces together.", "The slab is bare and stoichiometric. A learned potential (PET-OMat) chose its cut and starting positions, from which r²SCAN relaxed it, with its middle held. A reconstruction may have been missed.", "The remaining notes are on the crystal's structure and ground state.", "The gap in r²SCAN is typically 20 to 30% too narrow, by our tests."], "caution": "Some of these results are doubtful; see the notes after them.", "structure": {"cell": {"a": 10.145, "c": 11.787}, "sites": [["La", "18f", 0.0384, 0.2661, 0.2089], ["Y", "3a", 0, 0, 0], ["Y", "3b", 0, 0, 0.5], ["O", "18f", 0.0274, 0.1845, 0.8776], ["O", "18f", 0.0303, 0.2121, 0.4056]], "relaxed_in": "r²SCAN", "starting_structure": "a calculated one from the Alexandria database", "slab": {"atoms": 160, "thickness_A": 17.6, "surface_cell": {"a": 7.05, "b": 22.53, "gamma": 88.8}}}, "values": {"surface_energy_J_per_m2": 0.98, "ionisation_energy_eV": 4.75, "electron_affinity_eV": 0.43, "ionisation_energy_hse06_eV": 5.39, "electron_affinity_hse06_eV": 0.01, "gap_at_face_eV": 2.94, "filled_surface_states_above_valence_top_eV": 0.47, "empty_surface_states_below_conduction_bottom_eV": 0.91, "tensile_surface_stress_averaged_over_directions_N_per_m": 0.2, "outer_atoms_move_out_from_slab_middle_A": {"O": -0.14, "La": -0.23}}, "ground_state": {"method": "r²SCAN", "program": "dft", "energy_above_hull_meV_per_atom": 4, "magnetic_order": "none"}, "notes_on_the_results": {"notes": ["The lowest of the face's empty states lies only 1.34 eV under the vacuum level, and so may reach well outside the face.", "The remaining notes are on the crystal's structure and ground state.", "Learned potentials relaxed some other structures of this formula and put them higher, and DFT didn't calculate them, so one may still be lower."]}, "run_times": {"this_property": ["The learned potential PET-OMat, first guess at the structure, which DFT may not use (20 atoms): 8 s on 4 vCPUs (AMD EPYC).", "The learned potential PET-OMat, screening and relaxations of candidate slabs, 3 runs (at most 128 atoms): from 70 s (1 face) to 5.0 min (14 faces) on 16 vCPUs (Intel Xeon), summing to 7.6 min.", "r²SCAN relaxation in a fixed cell (100 atoms, 3 k-points, cell with vacuum, 6 steps): 5 s on one H100 GPU.", "r²SCAN relaxation in a fixed cell, 5 runs (cell with vacuum): from 74 s (80 atoms, 6 k-points, 8 steps) to 6.2 min (180 atoms, 4 k-points, 8 steps) on 16 vCPUs (AMD EPYC), summing to 14 min.", "r²SCAN single point, 16 runs: from 8 s (40 atoms, 24 k-points) to 4.1 min (60 atoms, 64 k-points, cell with vacuum) on 16 vCPUs (AMD EPYC), summing to 21 min.", "r²SCAN single point, 2 runs (20 atoms): 19 s (36 k-points) and 21 s (33 k-points) on 4 vCPUs.", "r²SCAN single point with band energies, 3 runs (cell with vacuum): from 3.0 min (160 atoms, 3 k-points, bands at 11 k-points) to 6.0 min (180 atoms, 4 k-points, bands at 14 k-points) on 16 vCPUs (AMD EPYC), summing to 12 min.", "r²SCAN single point with band energies (20 atoms, 3×3×3 k-mesh, bands at 1 k-point): 7 s on 4 vCPUs (AMD EPYC).", "HSE06 single point with band energies (20 atoms, 3×3×3 k-mesh, bands at 1 k-point): 61 s on 16 vCPUs (AMD EPYC).", "HSE06 single point, 3 runs (2 k-points, cell with vacuum): from 42 min (80 atoms) to 1.8 h (120 atoms) on 32 vCPUs, summing to 3.9 h.", "Together these used 138 vCPU-hours and 5 s of an H100.", "These runs were for 5 cuts of its faces together."]}}